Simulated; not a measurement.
{"formula": "WRh6Pt2", "space_group": "C2/m", "property": "Bader charges", "method": {"name": "r²SCAN, with Bader's analysis of the density", "program": "our DFT code", "known_error": "In our tests on over 100 crystals, our DFT code's and VASP's mean charges of an element differed by 0.01 e in the median, and by about 0.3 e at most, in perchlorates, where our DFT code's match a calculation with all the electrons."}, "notes": ["Sites are numbered by element in the order of the structure's list, and are given only where an element's atoms differ by 0.05 e or more.", "A Bader charge is not an oxidation state: in a salt it's usually smaller, and in an alloy it also counts how the atoms share the space.", "Our own script averages the atoms' charges, and gives any maximum of the density on a bond between two like atoms of a non-metal or metalloid to those atoms.", "Electrons between the atoms, as in an electride, count as an atom's unless the density has a maximum there.", "The values leave out spin–orbit coupling."], "structure": {"cell": {"a": 8.589, "b": 3.852, "c": 8.144, "beta": 108.09}, "sites": [["W", "2a", 0, 0, 0], ["Rh", "4i", 0.0007, 0, 0.3298], ["Rh", "4i", 0.3351, 0, 0.1106], ["Rh", "4i", 0.3384, 0, 0.449], ["Pt", "4i", 0.3357, 0, 0.7789]], "relaxed_in": "r²SCAN", "starting_structure": "a calculated one from the Alexandria database"}, "values": {"mean_charges_e": {"W": 1.26, "Rh": -0.05, "Pt": -0.49}, "charges_of_unlike_sites_e": {"Rh1": -0.01, "Rh2": -0.16, "Rh3": 0.03}, "mean_basin_volumes_Å3": {"W": 12.6, "Rh": 13.9, "Pt": 16.0}}, "ground_state": {"method": "r²SCAN", "program": "our DFT code", "energy_above_hull_meV_per_atom": 29, "magnetic_order": "none"}, "run_times": {"this_property": ["Our DFT code, r²SCAN single point with Bader charges (9 atoms, 675 k-points): 23 s on 16 vCPUs (AMD EPYC)."]}}